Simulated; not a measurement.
{"film": "amorphous SiBCN with 8% H", "gas": "Ne", "method": "Plane-wave PAW DFT in VASP 6.6.1, at Γ, in fixed periodic cells with one neutral molecule or atom of the gas. The learned potential PET-MAD-S 1.6, with D3, proposed the sites and paths, and chose the optimiser's steps. Any structure here was then relaxed on r²SCAN+rVV10's own forces, with a cutoff of 400 eV and VASP's standard PAW datasets for most non-metals. Those settings also gave the vibrations, and leave multiple bonds such as N₂'s about 1% too long. Energies are single points at those structures, with more accurate datasets and a cutoff of 600 eV, in r²SCAN+rVV10, rev-vdW-DF2, PBE0-D3(BJ) and r²SCAN. The last lacks long-range dispersion, and any of them may prefer another site or path than the first's. Spin is assumed to be absent. Energies have no zero-point or thermal term, unless they say so.", "cells": "The film is modelled by 5 periodic cells, with no surface, which were chosen from 12 for a low energy and a wide gap. Each was built from chosen groups, with no dangling bond, by Wooten, Winer and Weaire's bond switching on our own rough springs, at a chosen 2.3 g/cm³, so its chemistry is assumed, and a deposited film has more defects. The learned potential PET-MAD-S 1.6 then relaxed each, with or without a brief anneal, and kept whichever of 20 or more local disturbances lowered it, and r²SCAN+rVV10 relaxed it to zero stress. Relaxing them broke a few bonds in four of the five, so their gaps may be those of defects. This case tried 5 of them, with their atoms relaxed again in VASP.", "check_against_measurements": "This case has no verdict of its own. r²SCAN+rVV10's medians, with zero-point energy, were compared with measurements by marks that were set beforehand. Plain, melt-quenched amorphous SiO₂ passes, against silica glass. For He, Ne, H₂, O₂, Ar and N₂ the barriers to diffusion are off by 0.11 eV (14%) on average, and the permeabilities, at 200 to 1,000 °C, by a factor of 5. With Kr too, the permeabilities' activation energies are off by 0.16 eV (19%). Ar's barriers are too high, and O₂'s and N₂'s too low. SiO₂ of ordinary density that was built by bond switching is too open: its permeabilities are about 30 times too high, and their activation energies just miss their mark of 25%. A looser set of four barriers to diffusion, whose real films may differ from these cells, is off by 44%, and misses its mark of 35%. He's in amorphous ZrSiO₄ is within 1%, and water's is too low by under 10% in SiO₂ and by about a quarter in porous SiCOH, but H₂'s in hydrogenated carbon is six times too high. Against membranes that probably have pores or defects, with no mark, the activation energies of He and H₂ in SiC:H are six to eight times too high, and in the most methylated SiCOH, He's is about 20% too high and CO₂'s a third of the measured one. So a deposited film may pass a gas far more easily than these cells do.", "known_errors": "These are of the barrier to permeation in r²SCAN+rVV10, with percentages of the values' mean size. A case's cells scatter by 0.42 eV (37%) on average, as a standard deviation, so a median of five is itself rough. In cells of 22 films, nearly all of light elements, eight k-points or single points in a second code (our DFT code) each moved it by under 0.01 eV (under 1%) on average. Relaxing at the final settings moved it by 0.02 eV (1%), mostly through one cell that fell by a fifth. In the learned potential, eight copies of the cell with one molecule lowered it by 0.04 eV (3%) on average, and by up to 0.12 eV, in the 20 that converged. A harder search from another seed gave the same value, to 0.03 eV, in 24 of 28 cells, a lower one in two, a higher one in one, and no path in one. ", "film_alone": {"atoms_in_a_cell": {"Si": 28, "B": 24, "N": 54, "C": 8, "H": 10}, "density_g_per_cm3": 2.39, "median_gap_at_Γ_eV": {"r²SCAN+rVV10": 2.67, "rev-vdW-DF2": 2.27, "PBE0-D3(BJ)": 4.09, "r²SCAN": 2.69}}, "definitions": "A cell's path is the lowest that was found on which the gas can go on without end, in any one direction, through the periodic film. A window is a narrow place between two voids, and a top is a maximum of the energy along a path. The barrier to permeation is the highest top's energy minus the free gas's, and is negative where the whole path lies below that. The barrier to diffusion is that top's energy minus the cell's lowest site's, for a gas that has come to equilibrium among the sites. The gas has to stay whole, with no new covalent bond, though it may bind to a metal's ion, and H₂O, NH₃, HF and H₂ to any cation. Nothing here includes pinholes, cracks, grain boundaries, pores wider than a cell or transport after a reaction, any of which can carry far more in a real film. The potential searched the windows, dropping any hop in which the gas reacts, and it alone shows that a path joins up. DFT converged those of its tops that could be the highest, and their rivals, and then relaxed to both sides of the highest. A ring is a loop of the film's bonds at that top. The gas is followed in straight lines from the top to the minima on both sides, and may cross the smallest ring well before or after the top, which counts only if that ring is still whole. A larger ring is also named if one was found around the gas at the top. A top's lowest vibration is taken for the one along the path, and is left out. The gas's vibrations are harmonic, with the film held. One whose force constant is negative or under 0.05 eV/Å² is listed as soft, and is raised to that wherever it's used. The film's strain energy is that of its atoms as they stand, with the gas taken away, minus the relaxed film's. Two of the film's atoms count as bonded up to 0.33 Å beyond their covalent radii's sum, but not a metal to a metal, Si or Ge, nor two cations that only share an edge. A bond is listed as broken or made only if their distance also changes by more than 0.5 Å.", "cells_with_a_value": 5, "median_barrier_to_permeation_eV": {"r²SCAN+rVV10": 0.39, "rev-vdW-DF2": 0.54, "PBE0-D3(BJ)": 0.48, "r²SCAN": 0.51}, "methods_with_dispersion_agree_on_that": {"on_the_sign": true, "spread_eV": 0.15, "as_a_percent_of_r²SCAN+rVV10's": 38}, "median_barrier_to_diffusion_eV": {"r²SCAN+rVV10": 0.56, "rev-vdW-DF2": 0.66, "PBE0-D3(BJ)": 0.55, "r²SCAN": 0.57}, "r²SCAN+rVV10's_medians_with_the_gas's_zero-point_energy_eV": {"permeation": 0.42, "diffusion": 0.57}, "rough_permeability": {"about": "By transition-state theory at each cell's highest top alone: (kT/h) × (q_top/q_gas) × exp(−E/kT) × L²/(3V) ÷ RT. E is the barrier to permeation with no zero-point energy, L the path's repeat and V the cell's volume. q_top is the partition function of the gas's vibrations there, less the lowest, and q_gas the free ideal gas's in a unit volume, both from the bottoms of their wells. Every method takes r²SCAN+rVV10's vibrations. For a dilute gas, the flux through a film is this times the difference in pressure, divided by the thickness. It leaves out other paths and tops, tunnelling, the film's own motion and any change in the film on heating. It's therefore uncertain by a power of ten at best, and by many where the barrier is high, the film is cold or the cells differ.", "median_log10_of_mol_per_m_s_Pa": {"25 °C": {"r²SCAN+rVV10": -20.6, "rev-vdW-DF2": -23.1, "PBE0-D3(BJ)": -22.1, "r²SCAN": -22.6}, "200 °C": {"r²SCAN+rVV10": -18.1, "rev-vdW-DF2": -19.7, "PBE0-D3(BJ)": -19.0, "r²SCAN": -19.3}, "400 °C": {"r²SCAN+rVV10": -16.7, "rev-vdW-DF2": -17.9, "PBE0-D3(BJ)": -17.4, "r²SCAN": -17.6}}, "r²SCAN+rVV10's_in_each_cell": {"25 °C": [-20.3, -15.4, -27.3, -41.3, -20.6], "200 °C": [-17.9, -14.7, -22.3, -31.3, -18.1], "400 °C": [-16.6, -14.3, -19.8, -26.2, -16.7]}}, "by_cell": {"cell 1": {"search": "The potential tried 71 windows and relaxed 6 hops among 25 sites, in 5,062 force calls. The path repeats after 11.1 Å. DFT was run at 1 of its 4 tops, and at 0 of rival paths.", "highest_top": {"energy_above_the_free_gas_eV": {"r²SCAN+rVV10": 0.37, "rev-vdW-DF2": 0.53, "PBE0-D3(BJ)": 0.45, "r²SCAN": 0.48}, "r²SCAN+rVV10": {"it_is": "a converged saddle", "zero-point_energy_above_the_free_gas's_eV": 0.03, "gas's_wavenumbers_per_cm": [160, 280], "nearest_contacts_Å": "Ne···H 2.06, Ne···N 2.47, Ne···N 2.52, Ne···N 2.64, Ne···Si 2.74, Ne···N 2.74", "gas's_Bader_charge": -0.04, "from_its_centre_to_the_untouched_film's_nearest_atom_Å": 1.97, "film's_largest_move_Å": "H 0.17", "film's_strain_energy_eV": 0.07, "film's_bonds_changed": "none", "film's_atoms_within_4_Å_of_that_centre": "H 1.62 -0.38 -1.20; N 1.44 1.52 1.32; N -1.49 -1.42 -1.45; N -2.55 0.00 0.68; Si -2.24 -1.58 0.07; N 2.57 -0.11 -0.95; Si 2.63 1.30 0.10; B -1.92 -0.39 -2.33; N -1.25 -2.63 0.95; H -1.43 2.42 1.46; B -3.25 0.78 -0.31; N -0.83 3.13 1.07; B -2.76 0.08 2.11; Si 1.48 1.06 3.02; Si 0.71 3.01 1.73; C -3.11 0.49 -1.87; N -2.04 -0.83 2.92; H 2.06 -2.17 -2.13; N 0.64 -0.31 3.62; H 0.99 -1.23 3.37; Si -1.80 -2.47 2.56"}}, "barrier_to_diffusion_eV": {"r²SCAN+rVV10": 0.55, "rev-vdW-DF2": 0.66, "PBE0-D3(BJ)": 0.55, "r²SCAN": 0.55}, "the_step_across_that_top_in_r²SCAN+rVV10": {"gas's_move_Å": 5.3, "film's_largest_move_Å": 0.1, "smallest_ring_found_that_the_gas_passes_through": "Si₆B₄N₁₀", "larger_ring_found_around_the_gas_at_the_top": "Si₈B₃N₁₁", "top_above_the_minima_on_its_two_sides,_at_the_relaxations'_settings_eV": [0.54, 0.47]}}, "cell 2": {"search": "The potential tried 71 windows and relaxed 9 hops among 24 sites, in 5,200 force calls. The path repeats after 11.1 Å. DFT was run at 2 of its 4 tops, and at 0 of rival paths.", "highest_top": {"energy_above_the_free_gas_eV": {"r²SCAN+rVV10": 0.1, "rev-vdW-DF2": 0.24, "PBE0-D3(BJ)": 0.2, "r²SCAN": 0.2}, "r²SCAN+rVV10": {"it_is": "the highest of a few structures that were relaxed across the path, as no saddle converged near the proposed one", "zero-point_energy_above_the_free_gas's_eV": 0.02, "gas's_wavenumbers_per_cm": [80, 240], "nearest_contacts_Å": "Ne···H 1.84, Ne···N 2.66, Ne···H 2.70, Ne···H 2.72, Ne···Si 2.74, Ne···N 2.80", "gas's_Bader_charge": -0.03, "from_its_centre_to_the_untouched_film's_nearest_atom_Å": 1.73, "film's_largest_move_Å": "H 0.17", "film's_strain_energy_eV": 0.03, "film's_bonds_changed": "none", "film's_atoms_within_4_Å_of_that_centre": "H -0.04 0.71 1.70; N 0.24 -1.35 -2.28; H -0.53 -2.56 0.70; H 2.41 -1.22 0.33; Si 0.17 0.36 -2.71; N -0.44 0.95 2.60; N -1.55 0.90 -2.23; Si 0.99 -2.50 -1.14; N 2.43 -1.72 -0.55; N 0.14 -3.15 0.20; N -1.84 -1.79 2.34; N 1.21 3.26 -0.38; C 2.02 0.92 -2.71; B 3.08 0.81 -1.55; Si -1.49 -0.33 3.24; B -0.07 2.32 2.93; N 0.61 3.22 1.95; B 0.33 3.77 0.61; B 2.59 2.88 0.03; N 3.40 1.87 -0.63"}}, "barrier_to_diffusion_eV": {"r²SCAN+rVV10": 0.27, "rev-vdW-DF2": 0.37, "PBE0-D3(BJ)": 0.3, "r²SCAN": 0.27}, "the_step_across_that_top_in_r²SCAN+rVV10": {"gas's_move_Å": 4.7, "film's_largest_move_Å": 0.1, "smallest_ring_found_that_the_gas_passes_through": "Si₇B₂N₉", "top_above_the_minima_on_its_two_sides,_at_the_relaxations'_settings_eV": [0.28, 0.02]}}, "cell 3": {"search": "The potential tried 71 windows and relaxed 10 hops among 28 sites, in 6,949 force calls. The path repeats after 11.2 Å. DFT was run at 1 of its 3 tops, and at 0 of rival paths.", "highest_top": {"energy_above_the_free_gas_eV": {"r²SCAN+rVV10": 0.77, "rev-vdW-DF2": 0.97, "PBE0-D3(BJ)": 0.89, "r²SCAN": 0.89}, "r²SCAN+rVV10": {"it_is": "a converged saddle", "zero-point_energy_above_the_free_gas's_eV": 0.03, "gas's_wavenumbers_per_cm": [180, 350], "nearest_contacts_Å": "Ne···H 1.88, Ne···H 2.24, Ne···B 2.30, Ne···N 2.40, Ne···N 2.44, Ne···N 2.68", "gas's_Bader_charge": -0.05, "from_its_centre_to_the_untouched_film's_nearest_atom_Å": 1.41, "film's_largest_move_Å": "H 0.50", "film's_strain_energy_eV": 0.23, "film's_bonds_changed": "none", "film's_atoms_within_4_Å_of_that_centre": "H -1.45 0.38 1.13; H 0.27 1.92 -1.13; B 1.88 -1.32 0.12; N -1.93 1.21 0.77; N 2.22 -0.31 -0.94; N -1.49 -1.95 -1.06; C 0.85 -2.54 -0.02; N 1.14 2.34 -0.82; B -0.18 -2.54 -1.27; B -3.07 0.67 -0.08; Si 2.57 1.47 -1.12; N 2.62 -1.19 1.33; B -2.22 -1.17 -2.04; N -2.83 0.04 -1.65; N -0.01 1.92 2.71; N -1.35 -2.62 1.60; Si -1.40 2.51 1.73; H -0.20 1.06 3.23; B 0.01 -3.12 1.38; B 3.37 0.07 1.38; Si -2.02 -3.10 0.06; Si 0.93 3.71 0.19; N -3.74 -0.46 0.76; N -0.70 3.80 0.84; Si 1.71 2.33 2.74"}}, "barrier_to_diffusion_eV": {"r²SCAN+rVV10": 0.93, "rev-vdW-DF2": 1.1, "PBE0-D3(BJ)": 0.98, "r²SCAN": 0.95}, "the_step_across_that_top_in_r²SCAN+rVV10": {"gas's_move_Å": 8.7, "film's_largest_move_Å": 0.0, "smallest_ring_found_that_the_gas_passes_through": "Si₃B₄CN₆", "top_above_the_minima_on_its_two_sides,_at_the_relaxations'_settings_eV": [0.94, 0.93]}}, "cell 4": {"search": "The potential tried 71 windows and relaxed 12 hops among 23 sites, in 8,798 force calls. The path repeats after 10.5 Å. DFT was run at 2 of its 7 tops, and at 0 of rival paths.", "highest_top": {"energy_above_the_free_gas_eV": {"r²SCAN+rVV10": 1.58, "rev-vdW-DF2": 1.71, "PBE0-D3(BJ)": 1.77, "r²SCAN": 1.73}, "r²SCAN+rVV10": {"it_is": "a converged saddle", "zero-point_energy_above_the_free_gas's_eV": 0.04, "gas's_wavenumbers_per_cm": [230, 440], "nearest_contacts_Å": "Ne···N 2.25, Ne···B 2.30, Ne···N 2.34, Ne···N 2.36, Ne···H 2.36, Ne···H 2.42", "gas's_Bader_charge": -0.06, "from_its_centre_to_the_untouched_film's_nearest_atom_Å": 1.85, "film's_largest_move_Å": "N 0.51", "film's_strain_energy_eV": 0.47, "film's_bonds_changed": "none", "film's_atoms_within_4_Å_of_that_centre": "N -1.80 -0.75 -1.13; B 2.05 0.72 0.75; N 1.23 1.90 0.62; N 1.63 -0.32 1.68; H 1.48 -0.42 -1.79; H -0.20 -2.40 -0.30; N -0.43 -2.51 0.68; Si -0.78 -0.41 -2.49; Si -2.31 0.93 -0.93; Si 0.91 -1.91 1.68; N -1.11 1.29 -2.18; B 1.10 2.50 -0.69; N 0.92 -0.76 -2.57; B 0.77 2.36 1.91; N -2.60 1.73 0.63; N 2.06 2.13 -1.66; N 3.37 0.87 0.21; N 2.15 -2.67 0.70; B -2.93 -1.62 -1.21; N 0.05 3.42 -1.06; Si -2.11 -2.71 1.02; N -2.33 -1.63 2.25; B 3.24 1.43 -1.18; N -0.27 3.35 1.80; H 3.03 -2.18 0.81; Si 2.41 0.37 3.03; N 1.47 1.86 3.10; Si -0.89 2.95 -2.46; Si -1.94 3.15 1.46"}}, "barrier_to_diffusion_eV": {"r²SCAN+rVV10": 1.77, "rev-vdW-DF2": 1.81, "PBE0-D3(BJ)": 1.84, "r²SCAN": 1.78}, "the_step_across_that_top_in_r²SCAN+rVV10": {"gas's_move_Å": 6.1, "film's_largest_move_Å": 0.3, "smallest_ring_found_that_the_gas_passes_through": "Si₄B₃N₇", "top_above_the_minima_on_its_two_sides,_at_the_relaxations'_settings_eV": [1.37, 1.27]}}, "cell 5": {"search": "The potential tried 72 windows and relaxed 18 hops among 27 sites, in 9,138 force calls. The path repeats after 11.0 Å. DFT was run at 1 of its 3 tops, and at 2 of rival paths.", "highest_top": {"energy_above_the_free_gas_eV": {"r²SCAN+rVV10": 0.39, "rev-vdW-DF2": 0.54, "PBE0-D3(BJ)": 0.48, "r²SCAN": 0.51}, "r²SCAN+rVV10": {"it_is": "a converged saddle", "zero-point_energy_above_the_free_gas's_eV": 0.02, "gas's_wavenumbers_per_cm": [110, 280], "nearest_contacts_Å": "Ne···H 1.89, Ne···B 2.44, Ne···N 2.55, Ne···N 2.60, Ne···N 2.73, Ne···B 2.89", "gas's_Bader_charge": -0.04, "from_its_centre_to_the_untouched_film's_nearest_atom_Å": 1.53, "film's_largest_move_Å": "H 0.49", "film's_strain_energy_eV": 0.14, "film's_bonds_changed": "none", "film's_atoms_within_4_Å_of_that_centre": "H -1.01 1.34 0.87; B -0.24 -1.64 -1.80; N 1.02 -0.99 -2.12; N -0.66 1.95 1.59; N 0.47 -1.54 2.20; B 0.82 2.15 1.75; N -1.50 -1.10 -2.37; N -0.22 -2.95 -0.99; Si 0.41 -0.11 3.13; N 1.51 1.15 2.53; C 2.17 -2.37 0.11; Si 1.28 0.51 -2.94; N 1.92 1.84 -2.06; H 2.67 1.64 -1.41; Si 2.42 -1.90 -1.63; B 1.02 -3.34 -0.22; B -1.13 1.74 2.95; Si 2.17 -2.19 1.98; N -0.26 1.12 -3.51; N -1.31 0.41 3.48; B -0.35 -2.55 2.89; Si -1.65 0.10 -3.58"}}, "barrier_to_diffusion_eV": {"r²SCAN+rVV10": 0.56, "rev-vdW-DF2": 0.63, "PBE0-D3(BJ)": 0.55, "r²SCAN": 0.57}, "the_step_across_that_top_in_r²SCAN+rVV10": {"gas's_move_Å": 8.1, "film's_largest_move_Å": 0.0, "smallest_ring_found_that_the_gas_passes_through": "Si₅B₂C₂N₅", "larger_ring_found_around_the_gas_at_the_top": "Si₆B₃C₂N₇", "top_above_the_minima_on_its_two_sides,_at_the_relaxations'_settings_eV": [0.53, 0.52]}}}, "run_times": ["r²SCAN+rVV10 relaxation and vibrations of the free gas, in VASP (1 atoms): 50 s on 16 vCPUs (AMD EPYC).", "single points in r²SCAN+rVV10, then rev-vdW-DF2, then r²SCAN, then PBE0-D3(BJ), in VASP, 16 runs (1 to 125 atoms): 209 to 1,694 s each on 16 vCPUs (AMD EPYC, Intel Xeon).", "r²SCAN+rVV10 relaxation of the film alone, in VASP, 6 runs (124 atoms): 172 to 258 s each on 16 vCPUs (AMD EPYC, Intel Xeon).", "the search for sites and paths with the learned potential PET-MAD-S 1.6, 5 runs (125 atoms): 869 to 1,534 s each on 16 vCPUs (AMD EPYC, Intel Xeon).", "r²SCAN+rVV10 relaxation of the gas at a site, in VASP, 18 runs (125 atoms): 130 to 725 s each on 16 vCPUs (AMD EPYC, Intel Xeon).", "r²SCAN+rVV10 search for the saddle at a top, in VASP, 9 runs (125 atoms): 310 to 1,045 s each on 16 vCPUs (AMD EPYC).", "r²SCAN+rVV10 relaxations from both sides of the highest top, in VASP, 5 runs (125 atoms): 964 to 2,028 s each on 16 vCPUs (AMD EPYC, Intel Xeon).", "single points in r²SCAN+rVV10, in VASP, 10 runs (124 atoms): 171 to 262 s each on 16 vCPUs (AMD EPYC, Intel Xeon).", "r²SCAN+rVV10 vibrations of the gas in the held film, in VASP, 10 runs (125 atoms): 248 to 534 s each on 16 vCPUs (AMD EPYC, Intel Xeon)."]}